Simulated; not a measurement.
{"formula": "LuMoO4Br", "space_group": "P-1", "property": "surface energy and band edges", "of": {"face": "(0 0 1)", "termination": "O, with Br at 0.27 Å and Mo at 1.74 Å beneath it as cut"}, "method": {"name": "r²SCAN on a slab, with HSE06 for the band edges that are marked so", "program": "dft", "known_error": "In our tests on ten faces, ionisation energies were on average 0.4 eV off in HSE06 and 0.8 in r²SCAN, and up to 1.1 and 1.7 too low (MgO), and seven faces' affinities 0.3 and 0.4 eV off on average, and up to 0.9 and 1.2; the surface energy is untested."}, "notes": ["The band edges are the crystal's own, and leave out the face's states in the gap.", "The cut isn't flat, but goes round some atoms.", "The cut breaks 4.1 Lu–Br (2.99 Å) and 4.1 Lu–O (2.23 Å) bonds per nm², for the two new faces together.", "The slab is bare and stoichiometric. A learned potential (PET-OMat) chose its cut and starting positions, from which r²SCAN relaxed it, with its middle held. A reconstruction may have been missed.", "The remaining notes are on the crystal's structure and ground state.", "The gap in r²SCAN is typically 20 to 30% too narrow, by our tests."], "structure": {"cell": {"a": 6.898, "b": 7.149, "c": 10.682, "alpha": 102.41, "beta": 108.07, "gamma": 95.56}, "sites": [["Lu", "2i", 0.1231, 0.3335, 0.2339], ["Lu", "2i", 0.1693, 0.0949, 0.7308], ["Mo", "2i", 0.2249, 0.8171, 0.1342], ["Mo", "2i", 0.2713, 0.582, 0.6269], ["O", "2i", 0.0893, 0.0093, 0.1859], ["O", "2i", 0.1546, 0.625, 0.1992], ["O", "2i", 0.1569, 0.7754, 0.7043], ["O", "2i", 0.1517, 0.7365, 0.9571], ["O", "2i", 0.1669, 0.5006, 0.4477], ["O", "2i", 0.2295, 0.3877, 0.6969], ["O", "2i", 0.4622, 0.3468, 0.331], ["O", "2i", 0.4932, 0.8952, 0.204], ["Br", "2i", 0.2345, 0.9881, 0.4776], ["Br", "2i", 0.3132, 0.2782, 0.0148]], "relaxed_in": "r²SCAN", "starting_structure": "a calculated one from the Materials Project", "slab": {"atoms": 84, "thickness_A": 29.4, "surface_cell": {"a": 6.9, "b": 7.15, "gamma": 95.6}}}, "values": {"surface_energy_J_per_m2": 0.51, "ionisation_energy_eV": 7.93, "electron_affinity_eV": 5.65, "ionisation_energy_hse06_eV": 8.41, "electron_affinity_hse06_eV": 5.39, "gap_at_face_eV": 2.07, "filled_surface_states_above_valence_top_eV": 0.2, "tensile_surface_stress_averaged_over_directions_N_per_m": 0.9, "outer_atoms_move_out_from_slab_middle_A": {"O": 0.03}}, "ground_state": {"method": "r²SCAN", "program": "dft", "energy_above_hull_meV_per_atom": 0, "magnetic_order": "none"}, "notes_on_the_results": {"notes": ["Another cut of this face gives 0.46 J/m²."]}, "run_times": {"this_property": ["The learned potential PET-OMat, first guess at the structure, which DFT may not use (28 atoms): 10 s on 4 vCPUs (AMD EPYC).", "The learned potential PET-OMat, screening and relaxations of candidate slabs, 4 runs: from 3.0 min (at most 128 atoms, 1 face) to 15 min (at most 128 atoms, 14 faces) on 16 vCPUs (AMD EPYC), summing to 27 min.", "r²SCAN relaxation in a fixed cell, 8 runs (cell with vacuum): from 51 s (56 atoms, 6 k-points, 8 steps) to 2.4 min (84 atoms, 6 k-points, 9 steps) on 16 vCPUs (Intel Xeon), summing to 13 min.", "r²SCAN single point, 15 runs: from 8 s (28 atoms, 24 k-points) to 64 s (84 atoms, 6 k-points, cell with vacuum) on 16 vCPUs (Intel Xeon), summing to 7.0 min.", "r²SCAN single point with band energies, 5 runs: from 13 s (28 atoms, 24 k-points, bands at 1 k-point) to 2.9 min (84 atoms, 6 k-points, bands at 17 k-points, cell with vacuum) on 16 vCPUs (Intel Xeon), summing to 9.2 min.", "r²SCAN single point with band energies (28 atoms, 18 k-points, bands at 1 k-point): 32 s on 4 vCPUs (Intel Xeon).", "HSE06 single point with band energies (28 atoms, 24 k-points, bands at 2 k-points): 72 s on 32 vCPUs (Intel Xeon).", "HSE06 single point, 4 runs (56 atoms, 4 k-points, cell with vacuum): 85 s to 2.3 min each on 16 vCPUs (Intel Xeon), summing to 7.5 min.", "Together these used 18 vCPU-hours.", "These runs were for 4 cuts of its faces together."]}}